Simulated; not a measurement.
{"formula": "NaMn5S8", "space_group": "P1", "property": "effective masses", "method": {"name": "r²SCAN without spin–orbit coupling or phonons, as the bare bands' conductivity masses, averaged over each edge's carriers at 300 K", "program": "The DFT code and BoltzTraP2 26.3.1", "known_error": "We have no test on magnets, whose masses depend strongly on the functional."}, "notes": ["A carrier's mass is the harmonic mean over directions.", "The distance to the next band is the least at one k-point, among the states within 0.1 eV of the edge.", "The moments are held in their order, which a real crystal may have lost at 300 K. Another order, even of nearly the same energy, can halve or double a heavy mass.", "The remaining notes are on the crystal's structure and ground state.", "r²SCAN can choose the wrong magnetic order, or give one to a crystal that really has none."], "caution": "Some of these results are doubtful; see the notes after them.", "structure": {"cell": {"a": 3.701, "b": 8.567, "c": 8.908, "alpha": 106.08, "beta": 94.61, "gamma": 93.8}, "sites": [["Na", "1a", 0, 0, 0], ["Mn", "1a", 0.0852, 0.5099, 0.7423], ["Mn", "1a", 0.1774, 0.4193, 0.3459], ["Mn", "1a", 0.3446, 0.8069, 0.4625], ["Mn", "1a", 0.6316, 0.4673, 0.0457], ["Mn", "1a", 0.8973, 0.126, 0.6276], ["S", "1a", 0.034, 0.3168, 0.8829], ["S", "1a", 0.2233, 0.6147, 0.2083], ["S", "1a", 0.323, 0.3044, 0.5527], ["S", "1a", 0.4392, 0.9812, 0.7131], ["S", "1a", 0.603, 0.2719, 0.19], ["S", "1a", 0.6557, 0.6558, 0.8952], ["S", "1a", 0.8133, 0.9484, 0.3814], ["S", "1a", 0.9319, 0.6211, 0.5348]], "relaxed_in": "r²SCAN", "starting_structure": "a calculated one from the Alexandria database"}, "values": {"electron_mass_mₑ": 1.7, "electron_masses_by_direction_mₑ": {"at 25° from [1−1−1]": 1.2, "at 29° from [110]": 1.5, "at 16° from c": 3.6}, "electron_density_of_states_mass_mₑ": 2.8, "effective_density_of_conduction_states_at_300_K_per_cm3": 1.2e+20, "distance_to_the_next_conduction_band_of_its_spin_eV": 0.1, "hole_mass_mₑ": 2.3, "hole_masses_by_direction_mₑ": {"at 6° from a": 0.96, "at 11° from [01−1]": 6.5, "at 15° from [011]": 8.8}, "hole_density_of_states_mass_mₑ": 3.3, "effective_density_of_valence_states_at_300_K_per_cm3": 1.5e+20, "distance_to_the_next_valence_band_of_its_spin_eV": 0.02}, "ground_state": {"method": "r²SCAN", "program": "dft", "energy_above_hull_meV_per_atom": 29, "magnetic_order": "antiferromagnetic"}, "notes_on_the_results": {"notes": ["The gap of these bands, 0.23 eV, is well under HSE06's, 0.85, but HSE06 can overstate the gaps of such compounds, so either may be the nearer.", "The real crystal may be a metal, without these band edges.", "The magnetic cell is twice as large as the crystal's primitive cell. That folds the bands, so the next band can be the same one, brought from another wavevector.", "The remaining notes are on the crystal's structure and ground state.", "The crystal's relaxation began in space group C2/m with 14 atoms in the primitive cell, and didn't keep that symmetry.", "Calculated moments can open a gap as narrow as this crystal's in one that is really a metal, as r²SCAN's do in TaSe₂, though a real gap may also be wider."]}, "run_times": {"this_property": ["r²SCAN single point with band energies, 5 runs (28 atoms, 80 k-points, spin-polarised): from 2.5 min (bands at 55 k-points) to 9.9 min (bands at 286 k-points) on 16 vCPUs (Intel Xeon), summing to 32 min.", "r²SCAN single point with band energies (28 atoms, 80 k-points, bands at 1 k-point, spin-polarised): 3.0 min on 4 vCPUs (Intel Xeon).", "BoltzTraP2, band interpolation and Boltzmann transport (28 atoms, 14 bands, 573 irreducible k-points): 8 s on 4 vCPUs (AMD EPYC).", "Together these used 8.8 vCPU-hours."]}}